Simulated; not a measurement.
{"formula": "Ag2In2GeS6", "space_group": "Cc", "property": "spontaneous polarisation and its reversal", "method": {"name": "r²SCAN, by the Berry phase along a path from a relaxed non-polar structure, at 0 K", "program": "The DFT code, with our own scripts for that structure, the path, the branch and the barrier", "known_error": "The error of these figures isn't known, since our tests against measurement counted no such run."}, "notes": ["Of five far references that were found, DFT was given only the one that a learned potential, PET-OMat, chose after relaxing each itself. No value here is the potential's.", "References were sought only in the crystal's primitive cell. An antipolar order that needs a larger cell wasn't tried, and could lie far lower, even below the crystal.", "The search can miss a real ferroelectric, as in our tests it did NaNO₂, which reverses by turning its groups.", "The remaining notes are on the crystal's structure and ground state.", "r²SCAN puts Cu's and Ag's filled d levels too high, so such a compound's gap is typically 0.6 to 1.1 eV too narrow, and can close."], "caution": "Some of these results are doubtful; see the notes after them.", "structure": {"cell": {"a": 12.338, "b": 7.255, "c": 12.313, "beta": 109.51}, "sites": [["Ag", "4a", 0, 0.0888, 0], ["Ag", "4a", 0.1991, 0.2845, 0.6499], ["In", "4a", 0.0192, 0.4062, 0.3017], ["In", "4a", 0.3398, 0.0652, 0.9984], ["Ge", "4a", 0.2724, 0.235, 0.2431], ["S", "4a", 0.0085, 0.2613, 0.4812], ["S", "4a", 0.1985, 0.0065, 0.8007], ["S", "4a", 0.2005, 0.2579, 0.0542], ["S", "4a", 0.2207, 0.4841, 0.3175], ["S", "4a", 0.3929, 0.2243, 0.6142], ["S", "4a", 0.4608, 0.2405, 0.2961]], "relaxed_in": "r²SCAN", "starting_structure": "a calculated one from the Materials Project"}, "values": {"spontaneous_polarisation_μC_per_cm2": null, "switching_barrier_upper_bound_meV_per_atom": null, "polar_well_depth_upper_bound_meV_per_atom": null, "ideal_switching_field_upper_bound_MV_per_cm": null}, "ground_state": {"method": "r²SCAN", "program": "dft", "energy_above_hull_meV_per_atom": 0, "magnetic_order": "none"}, "notes_on_the_results": {"notes": ["This run failed a check, so its figures are only in these notes, as calculated, and aren't given as values. The route that was found is so long and so high that it says little of the crystal's own polarisation.", "The polarisation came out as 46.5 μC/cm², along [1 0 0.22]. The polarisation is the change from the reference, a non-polar structure halfway to the reversed crystal, on the one branch that the Berry phase follows over 11 points of a path from there to the crystal, which are interpolated and not relaxed. It is the charge that this route carries, and one that moves other atoms, or turns whole molecules, can give another size or the opposite sign.", "Relaxed with its symmetry held, the reference has space group P-1, and came out 150 meV per atom above the crystal.", "With its own axes and origin, it has a = 6.43 Å, b = 6.684 Å, c = 11.856 Å, alpha = 94.63°, beta = 90.56° and gamma = 105.45°, with Ag at 1a (0, 0, 0), Ag at 1g (0, 0.5, 0.5), Ag at 2i (0.3679, 0.0193, 0.7243), In at 2i (0.0023, 0.5086, 0.1465), In at 2i (0.4829, 0.4876, 0.3455), Ge at 1e (0.5, 0.5, 0), Ge at 1f (0.5, 0, 0.5), S at 2i (0.1879, 0.652, 0.6796), S at 2i (0.2357, 0.2374, 0.8721), S at 2i (0.2618, 0.7244, 0.0062), S at 2i (0.2831, 0.7752, 0.3561), S at 2i (0.2855, 0.2383, 0.4896) and S at 2i (0.2991, 0.3167, 0.1589).", "From the reference to the crystal, the crystal's sites move along the polarisation by Ag1 +0.93, Ag2 +0.47, In1 +0.40, In2 +0.07, Ge +1.21, S1 −0.86, S2 −0.53, S3 +1.26, S4 −0.10, S5 −0.42 and S6 +0.65 Å, measured from the mean of the S atoms. The largest shift in any direction is 1.91 Å, of Ag.", "Barrier to reversal: at most 373 meV per atom, at 44% of the way from the crystal to the reference. The points between the two are interpolated and not relaxed, so the hump may be far smaller or absent on a better path, and another route could be easier. Without the hump, the barrier would be the reference's own height.", "Ideal switching field: at most 613 MV/cm, from the path's steepest slope of the energy against the polarisation, with the whole crystal turning over at once. Real crystals switch at far lower fields, by moving the walls between domains, if they don't break down first.", "The path has a gap at every point that was calculated, and the reference's is 0.42 eV.", "The search found only far references, which take a large shear, or a shift of over 1.2 Å for some atom or 0.56 Å as a root mean square. A real crystal may well not switch by so long a route.", "A path with a barrier of over 300 meV per atom doesn't show that a field could reverse the crystal.", "The remaining notes are on the crystal's structure and ground state.", "Learned potentials relaxed some other structures of this formula and put them higher, and DFT didn't calculate them, so one may still be lower."]}, "run_times": {"this_property": ["The learned potential PET-OMat, screening of polarisation-switching paths (22 atoms, 5 paths): 48 s on 4 vCPUs (Intel Xeon).", "r²SCAN relaxation, 2 runs (22 atoms): 28 s (24 k-points, 17 steps) and 59 s (50 k-points, 6 steps) on 16 vCPUs.", "r²SCAN single point (22 atoms, 96 k-points): 26 s on 16 vCPUs (Intel Xeon).", "r²SCAN single point with band energies, 3 runs (22 atoms, 48 k-points): from 17 s (bands at 15 k-points) to 54 s (bands at 176 k-points) on 16 vCPUs (Intel Xeon), summing to 2.0 min.", "r²SCAN single point with Berry-phase polarisation, 11 runs (22 atoms, 75 k-points): 16 to 66 s each on 16 vCPUs, summing to 7.0 min.", "Together these used 3.0 vCPU-hours."]}}